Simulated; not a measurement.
{"formula": "Al6Ge5", "space_group": "R-3c", "property": "point defect", "of": {"defect": "Ga on Ge's site", "site": ["Ge", "18e", 0.3498, 0, 0.25]}, "method": {"name": "HSE06 supercell at one k-point, with the atoms held where r²SCAN left them after a search in PBEsol, and corrected for its size", "program": "VASP 6.6.1, with our DFT code for the band gap and the permittivities, and pydefect 0.10.1 for the correction", "known_error": "Only two deep acceptors' levels were checked, which were 0.06 and 0.13 eV deeper than measured."}, "notes": ["Only the nearest neighbours are listed, so longer bonds may be left out.", "A shallow level's depth isn't the hybrid's own, since the model takes its mass and permittivity from the study in r²SCAN."], "values": {"host_band_gap_eV": 0.83, "stable_charges": [0, -1], "transition_levels": [{"charges": "0/-1", "above_valence_band_eV": 0.0, "below_conduction_band_eV": 0.83, "kind": "shallow acceptor"}]}, "structure": {"cell": {"a": 11.456, "c": 11.665}, "sites": [["Al", "36f", 0.0763, 0.2388, 0.4091], ["Ge", "12c", 0, 0, 0.1435], ["Ge", "18e", 0.3498, 0, 0.25]], "relaxed_in": "r²SCAN", "starting_structure": "a calculated one from the Materials Project"}, "ground_state": {"method": "r²SCAN", "program": "our DFT code", "energy_above_hull_meV_per_atom": 47, "magnetic_order": "none"}, "notes_on_the_results": {"notes": ["Charges from +1 to −1 were calculated, in a supercell of 66 atoms whose images lie 11.5 Å apart. There, at one mean-value k-point, away from Γ, VASP relaxed seven defect structures with PBEsol, and then, with r²SCAN, the best at each charge that the defect held. A relaxation stops, often at its first step in the second functional, once it is predicted to gain under 4 meV more in the first or 8 meV in the second, and that gain is counted. One that runs out of steps may have up to 50 meV left. The size correction (after Kumagai and Oba) uses a static permittivity of 32 to 49 by axis. Of two sites it is on the one that is lowest at a charge of −1, by 0.17 eV in PBEsol. Its other charges were started only there, and on another site its levels may differ.", "VASP then ran HSE06 on two of the defect's structures and on the perfect cell, with the atoms held. Those are the states that were stable in r²SCAN or might become so, and the hybrid hasn't tested any other charge. The valence-band top is the perfect cell's highest level, moved by r²SCAN's step from its k-point to the true top, and the gap of 0.8 eV is HSE06's by our DFT code.", "As the Fermi level rises through the gap, the defect's charge goes from 0 to −1. (0/−1) is shallow: no deeper state of its hole was found, and a hydrogen-like model with a calculated band mass of 0.4 free-electron masses binds it by under 0.01 eV. No positive state was found to be stable in the gap.", "Counting from the valence-band top, the study from r²SCAN's energies, in the same gap, has (0/−1) shallow, under 0.01 eV from the valence-band top by a hydrogen-like model.", "At a charge of −1, it has 6 Al at 2.52 to 2.62 Å, where Ge had 6 Al at 2.55 to 2.63 Å.", "The remaining notes are on the crystal's structure and ground state.", "At its size, the gap in r²SCAN is typically 20 to 40% too narrow, by our tests, and can be under half the real one."]}, "run_times": {"this_property": ["Our DFT code, r²SCAN single point (22 atoms, 3×3×3 k-mesh): 7 s on 4 vCPUs (AMD EPYC).", "Our DFT code, HSE06 single point with band energies (22 atoms, 54 k-points, bands at 6 k-points): 5.0 min on 16 vCPUs (AMD EPYC).", "Our DFT code, r²SCAN single point with band energies (22 atoms, 54 k-points, bands at 4 k-points): 11 s on 4 vCPUs (AMD EPYC).", "Our DFT code, r²SCAN DFPT Γ-point phonons, permittivity and Born charges with their ground state (22 atoms, 54 k-points, 250-point k-mesh for the density and further k-points of its own for the field's response): 2.5 min on 16 vCPUs (AMD EPYC).", "pydefect, finite-size charge corrections, 7 runs: 2 to 3 s each on 4 vCPUs (AMD EPYC), summing to 18 s.", "Its runs, timed or not, include those on the perfect crystal, and the semilocal search for the defect's structures."]}}